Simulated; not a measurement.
{"formula": "PrTm3S6", "space_group": "P2_1/m", "property": "large polarons", "method": {"name": "r²SCAN, by Fröhlich's model and Feynman's solution of it, from the band masses, the Born charges and the vibrations at Γ", "program": "our DFT code", "known_error": "In our tests on six simple semiconductors and halides, the electrons' coupling lay within 20% of the value that follows from measurements in five (listed by Devreese, arXiv:cond-mat/0004497) and was half of it in CuCl (whose measured phonon we took from memory), and holes, edges of d or f bands and compounds of Pb, Bi or Po weren't tested; none of those tests used our PAW files with 4f in the core."}, "notes": ["With 4f held in the core, the band edges are those of the other electrons, and the real crystal may have a 4f level between them.", "Masses are in electron masses, at the polar phonons' energy from each band edge, and α is the Fröhlich coupling. The model leaves out short-range forces, which can trap a carrier whatever its α.", "The remaining notes are on the crystal's structure and ground state.", "Pr and Tm are calculated as trivalent, with their 4f electrons held in the core, so those moments and levels are left out. Their PAW files are pslibrary's, regenerated with an added f projector that was set by agreement with VASP.", "Tm's empty 4f level may really lie below the conduction band, and narrow the gap.", "The gap in r²SCAN is typically 20 to 30% too narrow, by our tests."], "caution": "Some of these results are doubtful; see the notes after them.", "values": {"electron_frohlich_coupling": 1.5, "electron_polaron_binding_meV": 57, "electron_polaron_mass_m_e": 0.91, "hole_frohlich_coupling": 1.62, "hole_polaron_binding_meV": 62, "hole_polaron_mass_m_e": 1.0, "mean_longitudinal_polar_phonon_meV": 38}, "structure": {"cell": {"a": 10.973, "b": 3.949, "c": 11.239, "beta": 108.91}, "sites": [["Pr", "2e", 0.0505, 0.25, 0.1965], ["Tm", "2e", 0.1616, 0.25, 0.5877], ["Tm", "2e", 0.4436, 0.25, 0.3333], ["Tm", "2e", 0.6792, 0.25, 0.0015], ["S", "2e", 0.121, 0.25, 0.9638], ["S", "2e", 0.3933, 0.25, 0.5571], ["S", "2e", 0.4777, 0.25, 0.1115], ["S", "2e", 0.731, 0.25, 0.7706], ["S", "2e", 0.8009, 0.25, 0.2514], ["S", "2e", 0.9182, 0.25, 0.5914]], "relaxed_in": "r²SCAN", "starting_structure": "a calculated one from the Materials Project"}, "ground_state": {"method": "r²SCAN", "program": "our DFT code", "energy_above_hull_meV_per_atom": 0, "magnetic_order_without_4f_moments": "none"}, "notes_on_the_results": {"notes": ["ε∞ is 6.34 and ε₀ is 15.3, and 1/ε∞ − 1/ε₀, as a mean over directions, is 0.0924. The longitudinal polar modes that screen most lie between 36 and 43 meV.", "Electrons, at Γ: the conductivity mass is 0.67, and α uses ⟨√m⟩² = 0.72. Summed over the polar modes, α is 1.50, and with a mean phonon of 37 meV the length √(ħ/2mω) is 11.9 Å. The polaron is bound by 57.2 meV, and its mass is 0.91. With the band's anisotropy, the coupling is taken to add to the polaron's mass as α = 1.67 would in a round band. By direction and band, the masses run from about 0.39 to 1.4 or more, so one mass stands for them only roughly.", "Holes, at Γ: the conductivity mass is 0.67, and α uses ⟨√m⟩² = 0.83. Summed over the polar modes, α is 1.62, and with a mean phonon of 38 meV the length √(ħ/2mω) is 11.0 Å. The polaron is bound by 62.0 meV, and its mass is 1.0. With the band's anisotropy, the coupling is taken to add to the polaron's mass as α = 2.10 would in a round band. By direction and band, the masses run from about 0.29 to 2.0 or more, so one mass stands for them only roughly.", "With so narrow a calculated gap, ε∞ and a light band's mass can be far off, and the polarons' values with them."]}, "run_times": {"this_property": ["Our DFT code, r²SCAN DFPT Γ-point phonons, permittivity and Born charges with their ground state (20 atoms, 48 k-points, 336-point k-mesh for the field's response in a reduced basis): 25 min on 16 vCPUs (AMD EPYC).", "Our DFT code, r²SCAN single point with band energies (20 atoms, 24 k-points, bands at 105 k-points): 21 s on 16 vCPUs (AMD EPYC).", "Together these used 6.7 vCPU-hours."]}}